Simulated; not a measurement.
{"formula": "Pd3AuAs8", "space_group": "R-3", "property": "orbital make-up of the electronic states", "method": {"name": "r²SCAN, with Löwdin's projections of the states", "program": "our DFT code", "known_error": "In our tests on 61 crystals, our DFT code and VASP agreed within 0.05 eV on a centre and 1 point on a share nine times in ten, but another choice of orbitals often changes a share by 10 to 60% of itself, and typically moves a centre by 0.1 eV, or by 0.3 for an early metal's d and 0.7 for a metal's p."}, "notes": ["Our DFT code projects the states on free atoms' orbitals, made orthogonal by Löwdin's method, and our own script averages over energy, so counts and shares are approximate.", "A shell's centre is the mean energy of the middle 80% of its filled states, over all its element's atoms, and its marks are the means around their 10% and 90% points. Its count includes its share of the bonds, so a formally empty shell has one too.", "Energies are from the Fermi level, and states are counted down to −12 eV, or −17 for As 4s and As 4p. A shell may have gaps between its marks, so its centre is a mean and needn't be a level. Weight in a distant band can pull a mark far out, and the centre too.", "Densities of states are of both spins, and are converged to about 5%, except beside narrow peaks and in dips. Those at the Fermi level are averaged over about 0.1 eV, so beside a steep edge they take in its tail.", "The rest of the states lies in shells that aren't named, such as most elements' outer s, or in no orbital, as between the atoms. Most metals' empty p shells aren't projected on, so their neighbours' counts and shares take in part of that weight.", "These states are calculated without spin–orbit coupling, which would split Au 5d."], "values": {"filled_shells": {"Pd 4d": {"electrons_per_atom": 9.0, "centre_eV": -4.26, "lower_mark_eV": -5.9, "upper_mark_eV": -2.8}, "Au 5d": {"electrons_per_atom": 9.3, "centre_eV": -5.86, "lower_mark_eV": -6.8, "upper_mark_eV": -4.3}, "As 4s": {"electrons_per_atom": 1.7, "centre_eV": -11.22, "lower_mark_eV": -13.4, "upper_mark_eV": -5.2}, "As 4p": {"electrons_per_atom": 3.4, "centre_eV": -3.72, "lower_mark_eV": -7.6, "upper_mark_eV": -1.1}}, "states_at_the_fermi_level_per_eV_per_atom": 0.32, "mean_states_per_eV_per_atom_in_ranges_from_the_fermi_level": {"−1.5 to 0 eV": 0.34, "−0.3 to 0 eV": 0.22, "0 to 0.3 eV": 0.39, "0 to 1.5 eV": 0.38}, "shares_at_the_fermi_level_percent": {"As 4p": 56, "Pd 4d": 21, "As 4s": 14, "Au 5d": 5, "the rest": 3}, "states_at_the_fermi_level_per_eV_per_atom_of_its_element": {"Pd 4d": 0.26, "Au 5d": 0.2, "As 4s": 0.068, "As 4p": 0.27}}, "structure": {"cell": {"a": 8.593, "c": 10.545}, "sites": [["Pd", "9d", 0.5, 0, 0.5], ["Au", "3b", 0, 0, 0.5], ["As", "6c", 0, 0, 0.1157], ["As", "18f", 0.0115, 0.2613, 0.3694]], "relaxed_in": "r²SCAN", "starting_structure": "a calculated one, made by putting other elements into a structure from the Materials Project or the Crystallography Open Database and relaxing it with the learned potential PET-OMat"}, "ground_state": {"method": "r²SCAN", "program": "our DFT code", "energy_above_hull_meV_per_atom": 8, "magnetic_order": "none"}, "notes_on_the_results": {"notes": ["Within 1.5 eV of the Fermi level the density of states, per eV and atom and averaged over about 0.1 eV, is highest (0.71) at −1.45 eV. Within 1.5 eV of the Fermi level it is lowest (0.12) at −0.40 eV."]}, "run_times": {"this_property": ["Our DFT code, r²SCAN single point with density of states (12 atoms, 6×6×6 k-mesh, 11×11×11 k-mesh for the density of states): 27 s on 16 vCPUs (AMD EPYC)."]}}